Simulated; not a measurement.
{"series": "X–H → bare X + H on a nearby anion (X is the site's own atom), at the dangling bond that H106 leaves in a stack of SiO₂ on Si(001) (model 3), and in stacks of the same bonding, by the channel's share of Ge", "what_changes": "the channel's share of Ge", "about": "These values are gathered from the members' own records, and the series may have further members that aren't given here. A pair of members is compared in the methods that have both. The methods disagree on it if two put it in opposite orders, each by more than any stated margin, and it's otherwise too close to tell if one is within that margin. Signs are counted likewise. A percentage is null where the mean size is within the margin. Agreement between methods doesn't show that they're right.", "quantities": [{"quantity": "the barrier from the start, in eV", "methods_and_checks": [{"for": ["25%: a dangling bond on Si, backed by two Si and one Ge (a centre of the Pb family), with Si₀.₇₅Ge₀.₂₅"], "about": "Plane-wave PAW DFT, with waves that fade out about a cutoff of 510 eV and end at 561, the one k-point (¼, ¼, ¼) and 0.01 eV of Gaussian smearing. A learned potential proposed each route, and r²SCAN and HSE06 each relaxed its ends and its elastic band, unless a member's note says otherwise. The other hybrids are single points on HSE06's path, and the other functionals on r²SCAN's. Each member has its own lowest route, so the partner atoms can differ, as well as what the series changes. A route has a start and an end. Each is this route's own local minimum, with the reactants or the products side by side, and their lowest form can lie well under it. Against 10 measured activation energies of H₂'s reaction with dangling bonds and of the H's loss, with zero-point terms, HSE06 was 0.35 eV off on average (16% of their size). That missed our marks, but beat predicting no change between like cases. The others' mean misses were: HISS 0.36 eV (17%), r²SCAN 0.39 eV (18%). At the Si and Ge of a channel, its barriers counted from H₂ in the gas were on average 0.33 eV too low (21%), and its energies to free an H atom 0.48 eV too high (18%). Some of the measured barriers count from H₂ dissolved in the oxide, which could move that first error by 0.1 eV (6%) either way. Those are all in Si, SiGe, SiC or SiO₂, and no other material's, passivant's or step's energy was checked. On SiO₂ on strained Si₀.₇₅Ge₀.₂₅(001): The disorder of so small a cell leaves a built-in field of about 0.5 V/nm in the film, in HSE06, which shifts its levels with depth. The alloy's order has two planes of pure Si and two of half Ge in turn, which a trend with depth will follow. The three planes beside interface 2 have no Ge."}, {"for": ["50%: a dangling bond on Si, backed by two Si and one Ge (a centre of the Pb family), with Si₀.₅Ge₀.₅"], "about": "Plane-wave PAW DFT, with waves that fade out about a cutoff of 510 eV and end at 561, the one k-point (¼, ¼, ¼) and 0.01 eV of Gaussian smearing. A learned potential proposed each route, and r²SCAN and HSE06 each relaxed its ends and its elastic band, unless a member's note says otherwise. The other hybrids are single points on HSE06's path, and the other functionals on r²SCAN's. Each member has its own lowest route, so the partner atoms can differ, as well as what the series changes. A route has a start and an end. Each is this route's own local minimum, with the reactants or the products side by side, and their lowest form can lie well under it. Against 10 measured activation energies of H₂'s reaction with dangling bonds and of the H's loss, with zero-point terms, HSE06 was 0.35 eV off on average (16% of their size). That missed our marks, but beat predicting no change between like cases. The others' mean misses were: HISS 0.36 eV (17%), r²SCAN 0.39 eV (18%). At the Si and Ge of a channel, its barriers counted from H₂ in the gas were on average 0.33 eV too low (21%), and its energies to free an H atom 0.48 eV too high (18%). Some of the measured barriers count from H₂ dissolved in the oxide, which could move that first error by 0.1 eV (6%) either way. Those are all in Si, SiGe, SiC or SiO₂, and no other material's, passivant's or step's energy was checked. On SiO₂ on strained Si₀.₅Ge₀.₅(001): The disorder of so small a cell leaves a built-in field of about 0.5 V/nm in the film, in HSE06, which shifts its levels with depth."}], "members": [{"member": "25%: a dangling bond on Si, backed by two Si and one Ge (a centre of the Pb family), with Si₀.₇₅Ge₀.₂₅", "HSE06": 2.02, "HISS": 2.28, "r²SCAN": 2.01, "RPBE": 1.77}, {"member": "50%: a dangling bond on Si, backed by two Si and one Ge (a centre of the Pb family), with Si₀.₅Ge₀.₅", "HSE06": 2.05, "HISS": 2.33, "r²SCAN": 2.05, "RPBE": 1.8}], "agreement": {"margin": 0.05, "all methods": {"on_each_member's_sign": {"agree": 2, "disagree": 0}, "on_each_pair's_order": {"agree": 0, "disagree": 0, "too_close_to_tell": 1}}, "HISS against HSE06": {"on_each_member's_sign": {"agree": 2, "disagree": 0}, "on_each_pair's_order": {"agree": 0, "disagree": 0, "too_close_to_tell": 1}, "mean_difference": 0.27, "mean_absolute_difference_as_percent_of_the_mean_size": 13.3, "mean_absolute_difference_in_changes_between_members_as_percent_of_their_mean_size": null}, "r²SCAN against HSE06": {"on_each_member's_sign": {"agree": 2, "disagree": 0}, "on_each_pair's_order": {"agree": 0, "disagree": 0, "too_close_to_tell": 1}, "mean_difference": -0.005, "mean_absolute_difference_as_percent_of_the_mean_size": 0.2, "mean_absolute_difference_in_changes_between_members_as_percent_of_their_mean_size": null}, "RPBE against HSE06": {"on_each_member's_sign": {"agree": 2, "disagree": 0}, "on_each_pair's_order": {"agree": 0, "disagree": 0, "too_close_to_tell": 1}, "mean_difference": -0.25, "mean_absolute_difference_as_percent_of_the_mean_size": 12.3, "mean_absolute_difference_in_changes_between_members_as_percent_of_their_mean_size": null}}}, {"quantity": "the reverse barrier, in eV", "methods_and_checks": [{"for": ["25%: a dangling bond on Si, backed by two Si and one Ge (a centre of the Pb family), with Si₀.₇₅Ge₀.₂₅"], "about": "Plane-wave PAW DFT, with waves that fade out about a cutoff of 510 eV and end at 561, the one k-point (¼, ¼, ¼) and 0.01 eV of Gaussian smearing. A learned potential proposed each route, and r²SCAN and HSE06 each relaxed its ends and its elastic band, unless a member's note says otherwise. The other hybrids are single points on HSE06's path, and the other functionals on r²SCAN's. Each member has its own lowest route, so the partner atoms can differ, as well as what the series changes. A route has a start and an end. Each is this route's own local minimum, with the reactants or the products side by side, and their lowest form can lie well under it. Against 10 measured activation energies of H₂'s reaction with dangling bonds and of the H's loss, with zero-point terms, HSE06 was 0.35 eV off on average (16% of their size). That missed our marks, but beat predicting no change between like cases. The others' mean misses were: HISS 0.36 eV (17%), r²SCAN 0.39 eV (18%). At the Si and Ge of a channel, its barriers counted from H₂ in the gas were on average 0.33 eV too low (21%), and its energies to free an H atom 0.48 eV too high (18%). Some of the measured barriers count from H₂ dissolved in the oxide, which could move that first error by 0.1 eV (6%) either way. Those are all in Si, SiGe, SiC or SiO₂, and no other material's, passivant's or step's energy was checked. On SiO₂ on strained Si₀.₇₅Ge₀.₂₅(001): The disorder of so small a cell leaves a built-in field of about 0.5 V/nm in the film, in HSE06, which shifts its levels with depth. The alloy's order has two planes of pure Si and two of half Ge in turn, which a trend with depth will follow. The three planes beside interface 2 have no Ge."}, {"for": ["50%: a dangling bond on Si, backed by two Si and one Ge (a centre of the Pb family), with Si₀.₅Ge₀.₅"], "about": "Plane-wave PAW DFT, with waves that fade out about a cutoff of 510 eV and end at 561, the one k-point (¼, ¼, ¼) and 0.01 eV of Gaussian smearing. A learned potential proposed each route, and r²SCAN and HSE06 each relaxed its ends and its elastic band, unless a member's note says otherwise. The other hybrids are single points on HSE06's path, and the other functionals on r²SCAN's. Each member has its own lowest route, so the partner atoms can differ, as well as what the series changes. A route has a start and an end. Each is this route's own local minimum, with the reactants or the products side by side, and their lowest form can lie well under it. Against 10 measured activation energies of H₂'s reaction with dangling bonds and of the H's loss, with zero-point terms, HSE06 was 0.35 eV off on average (16% of their size). That missed our marks, but beat predicting no change between like cases. The others' mean misses were: HISS 0.36 eV (17%), r²SCAN 0.39 eV (18%). At the Si and Ge of a channel, its barriers counted from H₂ in the gas were on average 0.33 eV too low (21%), and its energies to free an H atom 0.48 eV too high (18%). Some of the measured barriers count from H₂ dissolved in the oxide, which could move that first error by 0.1 eV (6%) either way. Those are all in Si, SiGe, SiC or SiO₂, and no other material's, passivant's or step's energy was checked. On SiO₂ on strained Si₀.₅Ge₀.₅(001): The disorder of so small a cell leaves a built-in field of about 0.5 V/nm in the film, in HSE06, which shifts its levels with depth."}], "members": [{"member": "25%: a dangling bond on Si, backed by two Si and one Ge (a centre of the Pb family), with Si₀.₇₅Ge₀.₂₅", "HSE06": 0.08, "HISS": 0.13, "r²SCAN": 0.03, "RPBE": 0.03}, {"member": "50%: a dangling bond on Si, backed by two Si and one Ge (a centre of the Pb family), with Si₀.₅Ge₀.₅", "HSE06": 0.1, "HISS": 0.15, "r²SCAN": 0.04, "RPBE": 0.03}], "agreement": {"margin": 0.05, "all methods": {"on_each_member's_sign": {"agree": 0, "disagree": 0, "too_close_to_tell": 2}, "on_each_pair's_order": {"agree": 0, "disagree": 0, "too_close_to_tell": 1}}, "HISS against HSE06": {"on_each_member's_sign": {"agree": 2, "disagree": 0}, "on_each_pair's_order": {"agree": 0, "disagree": 0, "too_close_to_tell": 1}, "mean_difference": 0.05, "mean_absolute_difference_as_percent_of_the_mean_size": 55.6, "mean_absolute_difference_in_changes_between_members_as_percent_of_their_mean_size": null}, "r²SCAN against HSE06": {"on_each_member's_sign": {"agree": 0, "disagree": 0, "too_close_to_tell": 2}, "on_each_pair's_order": {"agree": 0, "disagree": 0, "too_close_to_tell": 1}, "mean_difference": -0.055, "mean_absolute_difference_as_percent_of_the_mean_size": 61.1, "mean_absolute_difference_in_changes_between_members_as_percent_of_their_mean_size": null}, "RPBE against HSE06": {"on_each_member's_sign": {"agree": 0, "disagree": 0, "too_close_to_tell": 2}, "on_each_pair's_order": {"agree": 0, "disagree": 0, "too_close_to_tell": 1}, "mean_difference": -0.06, "mean_absolute_difference_as_percent_of_the_mean_size": 66.7, "mean_absolute_difference_in_changes_between_members_as_percent_of_their_mean_size": null}}}, {"quantity": "the reaction energy, in eV", "methods_and_checks": [{"for": ["25%: a dangling bond on Si, backed by two Si and one Ge (a centre of the Pb family), with Si₀.₇₅Ge₀.₂₅"], "about": "Plane-wave PAW DFT, with waves that fade out about a cutoff of 510 eV and end at 561, the one k-point (¼, ¼, ¼) and 0.01 eV of Gaussian smearing. A learned potential proposed each route, and r²SCAN and HSE06 each relaxed its ends and its elastic band, unless a member's note says otherwise. The other hybrids are single points on HSE06's path, and the other functionals on r²SCAN's. Each member has its own lowest route, so the partner atoms can differ, as well as what the series changes. A route has a start and an end. Each is this route's own local minimum, with the reactants or the products side by side, and their lowest form can lie well under it. Against 10 measured activation energies of H₂'s reaction with dangling bonds and of the H's loss, with zero-point terms, HSE06 was 0.35 eV off on average (16% of their size). That missed our marks, but beat predicting no change between like cases. The others' mean misses were: HISS 0.36 eV (17%), r²SCAN 0.39 eV (18%). At the Si and Ge of a channel, its barriers counted from H₂ in the gas were on average 0.33 eV too low (21%), and its energies to free an H atom 0.48 eV too high (18%). Some of the measured barriers count from H₂ dissolved in the oxide, which could move that first error by 0.1 eV (6%) either way. Those are all in Si, SiGe, SiC or SiO₂, and no other material's, passivant's or step's energy was checked. On SiO₂ on strained Si₀.₇₅Ge₀.₂₅(001): The disorder of so small a cell leaves a built-in field of about 0.5 V/nm in the film, in HSE06, which shifts its levels with depth. The alloy's order has two planes of pure Si and two of half Ge in turn, which a trend with depth will follow. The three planes beside interface 2 have no Ge."}, {"for": ["50%: a dangling bond on Si, backed by two Si and one Ge (a centre of the Pb family), with Si₀.₅Ge₀.₅"], "about": "Plane-wave PAW DFT, with waves that fade out about a cutoff of 510 eV and end at 561, the one k-point (¼, ¼, ¼) and 0.01 eV of Gaussian smearing. A learned potential proposed each route, and r²SCAN and HSE06 each relaxed its ends and its elastic band, unless a member's note says otherwise. The other hybrids are single points on HSE06's path, and the other functionals on r²SCAN's. Each member has its own lowest route, so the partner atoms can differ, as well as what the series changes. A route has a start and an end. Each is this route's own local minimum, with the reactants or the products side by side, and their lowest form can lie well under it. Against 10 measured activation energies of H₂'s reaction with dangling bonds and of the H's loss, with zero-point terms, HSE06 was 0.35 eV off on average (16% of their size). That missed our marks, but beat predicting no change between like cases. The others' mean misses were: HISS 0.36 eV (17%), r²SCAN 0.39 eV (18%). At the Si and Ge of a channel, its barriers counted from H₂ in the gas were on average 0.33 eV too low (21%), and its energies to free an H atom 0.48 eV too high (18%). Some of the measured barriers count from H₂ dissolved in the oxide, which could move that first error by 0.1 eV (6%) either way. Those are all in Si, SiGe, SiC or SiO₂, and no other material's, passivant's or step's energy was checked. On SiO₂ on strained Si₀.₅Ge₀.₅(001): The disorder of so small a cell leaves a built-in field of about 0.5 V/nm in the film, in HSE06, which shifts its levels with depth."}], "members": [{"member": "25%: a dangling bond on Si, backed by two Si and one Ge (a centre of the Pb family), with Si₀.₇₅Ge₀.₂₅", "HSE06": 1.93, "HISS": 2.15, "r²SCAN": 1.98, "RPBE": 1.74}, {"member": "50%: a dangling bond on Si, backed by two Si and one Ge (a centre of the Pb family), with Si₀.₅Ge₀.₅", "HSE06": 1.96, "HISS": 2.18, "r²SCAN": 2.0, "RPBE": 1.77}], "agreement": {"margin": 0.05, "all methods": {"on_each_member's_sign": {"agree": 2, "disagree": 0}, "on_each_pair's_order": {"agree": 0, "disagree": 0, "too_close_to_tell": 1}}, "HISS against HSE06": {"on_each_member's_sign": {"agree": 2, "disagree": 0}, "on_each_pair's_order": {"agree": 0, "disagree": 0, "too_close_to_tell": 1}, "mean_difference": 0.22, "mean_absolute_difference_as_percent_of_the_mean_size": 11.3, "mean_absolute_difference_in_changes_between_members_as_percent_of_their_mean_size": null}, "r²SCAN against HSE06": {"on_each_member's_sign": {"agree": 2, "disagree": 0}, "on_each_pair's_order": {"agree": 0, "disagree": 0, "too_close_to_tell": 1}, "mean_difference": 0.045, "mean_absolute_difference_as_percent_of_the_mean_size": 2.3, "mean_absolute_difference_in_changes_between_members_as_percent_of_their_mean_size": null}, "RPBE against HSE06": {"on_each_member's_sign": {"agree": 2, "disagree": 0}, "on_each_pair's_order": {"agree": 0, "disagree": 0, "too_close_to_tell": 1}, "mean_difference": -0.19, "mean_absolute_difference_as_percent_of_the_mean_size": 9.8, "mean_absolute_difference_in_changes_between_members_as_percent_of_their_mean_size": null}}}, {"quantity": "the top's height over the separated reactants, with the site neutral, any molecule in the gas and any carrier at the band edge of the material that each member names, in eV", "methods_and_checks": [{"for": ["25%: a dangling bond on Si, backed by two Si and one Ge (a centre of the Pb family), with Si₀.₇₅Ge₀.₂₅"], "about": "Plane-wave PAW DFT, with waves that fade out about a cutoff of 510 eV and end at 561, the one k-point (¼, ¼, ¼) and 0.01 eV of Gaussian smearing. A learned potential proposed each route, and r²SCAN and HSE06 each relaxed its ends and its elastic band, unless a member's note says otherwise. The other hybrids are single points on HSE06's path, and the other functionals on r²SCAN's. Each member has its own lowest route, so the partner atoms can differ, as well as what the series changes. A route has a start and an end. Each is this route's own local minimum, with the reactants or the products side by side, and their lowest form can lie well under it. Against 10 measured activation energies of H₂'s reaction with dangling bonds and of the H's loss, with zero-point terms, HSE06 was 0.35 eV off on average (16% of their size). That missed our marks, but beat predicting no change between like cases. The others' mean misses were: HISS 0.36 eV (17%), r²SCAN 0.39 eV (18%). At the Si and Ge of a channel, its barriers counted from H₂ in the gas were on average 0.33 eV too low (21%), and its energies to free an H atom 0.48 eV too high (18%). Some of the measured barriers count from H₂ dissolved in the oxide, which could move that first error by 0.1 eV (6%) either way. Those are all in Si, SiGe, SiC or SiO₂, and no other material's, passivant's or step's energy was checked. On SiO₂ on strained Si₀.₇₅Ge₀.₂₅(001): The disorder of so small a cell leaves a built-in field of about 0.5 V/nm in the film, in HSE06, which shifts its levels with depth. The alloy's order has two planes of pure Si and two of half Ge in turn, which a trend with depth will follow. The three planes beside interface 2 have no Ge."}, {"for": ["50%: a dangling bond on Si, backed by two Si and one Ge (a centre of the Pb family), with Si₀.₅Ge₀.₅"], "about": "Plane-wave PAW DFT, with waves that fade out about a cutoff of 510 eV and end at 561, the one k-point (¼, ¼, ¼) and 0.01 eV of Gaussian smearing. A learned potential proposed each route, and r²SCAN and HSE06 each relaxed its ends and its elastic band, unless a member's note says otherwise. The other hybrids are single points on HSE06's path, and the other functionals on r²SCAN's. Each member has its own lowest route, so the partner atoms can differ, as well as what the series changes. A route has a start and an end. Each is this route's own local minimum, with the reactants or the products side by side, and their lowest form can lie well under it. Against 10 measured activation energies of H₂'s reaction with dangling bonds and of the H's loss, with zero-point terms, HSE06 was 0.35 eV off on average (16% of their size). That missed our marks, but beat predicting no change between like cases. The others' mean misses were: HISS 0.36 eV (17%), r²SCAN 0.39 eV (18%). At the Si and Ge of a channel, its barriers counted from H₂ in the gas were on average 0.33 eV too low (21%), and its energies to free an H atom 0.48 eV too high (18%). Some of the measured barriers count from H₂ dissolved in the oxide, which could move that first error by 0.1 eV (6%) either way. Those are all in Si, SiGe, SiC or SiO₂, and no other material's, passivant's or step's energy was checked. On SiO₂ on strained Si₀.₅Ge₀.₅(001): The disorder of so small a cell leaves a built-in field of about 0.5 V/nm in the film, in HSE06, which shifts its levels with depth."}], "members": [{"member": "25%: a dangling bond on Si, backed by two Si and one Ge (a centre of the Pb family), with Si₀.₇₅Ge₀.₂₅", "HSE06": 2.02, "HISS": 2.28, "r²SCAN": 2.01, "RPBE": 1.76}, {"member": "50%: a dangling bond on Si, backed by two Si and one Ge (a centre of the Pb family), with Si₀.₅Ge₀.₅", "HSE06": 2.05, "HISS": 2.33, "r²SCAN": 2.05, "RPBE": 1.79}], "agreement": {"margin": 0.05, "all methods": {"on_each_member's_sign": {"agree": 2, "disagree": 0}, "on_each_pair's_order": {"agree": 0, "disagree": 0, "too_close_to_tell": 1}}, "HISS against HSE06": {"on_each_member's_sign": {"agree": 2, "disagree": 0}, "on_each_pair's_order": {"agree": 0, "disagree": 0, "too_close_to_tell": 1}, "mean_difference": 0.27, "mean_absolute_difference_as_percent_of_the_mean_size": 13.3, "mean_absolute_difference_in_changes_between_members_as_percent_of_their_mean_size": null}, "r²SCAN against HSE06": {"on_each_member's_sign": {"agree": 2, "disagree": 0}, "on_each_pair's_order": {"agree": 0, "disagree": 0, "too_close_to_tell": 1}, "mean_difference": -0.005, "mean_absolute_difference_as_percent_of_the_mean_size": 0.2, "mean_absolute_difference_in_changes_between_members_as_percent_of_their_mean_size": null}, "RPBE against HSE06": {"on_each_member's_sign": {"agree": 2, "disagree": 0}, "on_each_pair's_order": {"agree": 0, "disagree": 0, "too_close_to_tell": 1}, "mean_difference": -0.26, "mean_absolute_difference_as_percent_of_the_mean_size": 12.8, "mean_absolute_difference_in_changes_between_members_as_percent_of_their_mean_size": null}}}]}